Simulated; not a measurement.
{"formula": "AgMg2F5", "space_group": "Cmcm", "property": "band gap under pressure", "method": {"name": "r²SCAN, from cells of slightly less and more volume with the shape and atoms relaxed, at 0 K", "program": "dft", "known_error": "In our tests of r²SCAN on nine mostly stiff crystals without moments, the gap's dE/d ln V was on average 1.0 eV from the measured one and its dE/dP 7 meV per GPa, though a soft crystal's error per GPa can be many times that."}, "notes": ["The remaining notes are on the crystal's structure and ground state.", "r²SCAN puts Cu's and Ag's filled d levels too high, so such a compound's gap is typically 1 to 2 eV too narrow, and can close."], "caution": "Some of these results are doubtful; see the notes after them.", "values": {"gap_slope_with_pressure_meV_per_GPa": -1.1, "gap_slope_with_log_volume_eV": 0.08, "least_direct_gap_slope_with_log_volume_eV": 0.09, "hydrostatic_bulk_modulus_GPa": 70.7}, "structure": {"cell": {"a": 3.897, "b": 10.141, "c": 10.009}, "sites": [["Ag", "4c", 0, 0.0675, 0.25], ["Mg", "8f", 0, 0.357, 0.0604], ["F", "4c", 0, 0.308, 0.25], ["F", "8f", 0, 0.1759, 0.5348], ["F", "8f", 0, 0.4547, 0.6134]], "relaxed_in": "r²SCAN", "starting_structure": "a calculated one from the Alexandria database"}, "ground_state": {"method": "r²SCAN", "program": "dft", "energy_above_hull_meV_per_atom": 51, "band_gap_eV": 2.78, "magnetic_order": "none"}, "notes_on_the_results": {"notes": ["With 2% less and more volume (steps of 0.02 in ln V), and the shape and atoms relaxed, the pressure changes by +1.45 and −1.38 GPa, which is a bulk modulus of 70.7 GPa. Each 1% of volume changes a by 0.09%, b by 0.66% and c by 0.25%.", "The r²SCAN gap changes by +2 meV when squeezed and by +5 meV when stretched, so dE/d ln V is 0.08 eV and dE/dP is −1.1 meV per GPa. The two sides differ, so that slope is rough.", "The gap stays direct, so the least direct gap has nearly the same slope.", "A slope of under 1 eV in the volume is within the method's error, so even its sign is unsure."]}, "run_times": {"this_property": ["r²SCAN relaxation in a fixed cell, 8 runs (16 atoms, 192 k-points): from 10 s (2 steps) to 16 s (4 steps) on 16 vCPUs (AMD EPYC), summing to 1.7 min.", "r²SCAN single point with band energies, 3 runs (16 atoms, 48 k-points): from 13 s (bands at 28 k-points) to 14 s (bands at 31 k-points) on 4 vCPUs (AMD EPYC), summing to 40 s.", "Together these used 30 vCPU-minutes."]}}